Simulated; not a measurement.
{"formula": "SnTaS2", "space_group": "P-6m2", "property": "Mössbauer parameters", "of": {"nucleus": "119Sn"}, "method": {"name": "r²SCAN", "program": "dft", "known_error": "In our tests its isomer shifts missed 27 measured ones by 0.12 mm/s on average, and its splittings were typically a quarter off, and too large for tin(II)."}, "notes": ["The parameters are for atoms at rest. Velocities are for the γ ray of 23.87 keV. The splitting has the sign of eQVzz, for the excited level's tabulated quadrupole moment Q of −132 mb (Stone, IAEA, INDC(NDS)-0833, 2021).", "The isomer shift is against CaSnO₃ or SnO₂, from the density at the nucleus by a straight line that is fitted to the measured shifts of 27 sites. How well it ranks similar crystals hasn't been tested.", "Spin–orbit coupling is left out, which can move the gradients at and beside Sn and Ta. In our tests it moved some heavy elements' by next to nothing, and Bi's in Bi₂Se₃ by over half."], "values": {"sites": {"Sn": {"isomer_shift_mm_per_s": 3.1, "quadrupole_splitting_mm_per_s": -1.34, "Vzz_1e21_V_per_m2": 16.2, "asymmetry": 0, "Vzz_axis": "along c (towards a neighbouring S)"}}}, "structure": {"cell": {"a": 3.327, "c": 8.765}, "sites": [["Sn", "1a", 0, 0, 0], ["Ta", "1d", "1/3", "2/3", 0.5], ["S", "2g", 0, 0, 0.3229]], "relaxed_in": "r²SCAN", "starting_structure": "a calculated one from the Alexandria database"}, "ground_state": {"method": "r²SCAN", "program": "dft", "energy_above_hull_meV_per_atom": 4, "magnetic_order": "none"}, "notes_on_the_results": {"notes": ["By Löwdin's projections, Sn's valence shell holds 1.71 s and 2.10 p electrons, of which the p orbital along the axis of Vzz holds 0.55 electrons, and the two across it 0.77 each on average. These counts move charge from anions to cations, so they compare only between sites with like neighbours, and to about 0.03 electron. In our tests such counts followed large changes of a gradient, but not always those of about 10%. In a few test crystals an s electron was worth about +3.6 mm/s of shift, and a p electron −0.4."]}, "run_times": {"this_property": ["r²SCAN single point with electric field gradients (4 atoms, 15,028 k-points): 13 s on 16 vCPUs (AMD EPYC).", "r²SCAN single point with electric field gradients (4 atoms, 6,250 k-points): 25 s on 4 vCPUs (AMD EPYC).", "r²SCAN single point (4 atoms, 3,200 k-points): 19 s on 4 vCPUs (AMD EPYC).", "Together these used 6.4 vCPU-minutes."]}}